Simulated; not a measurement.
{"formula": "Hg2SnSe4", "space_group": "I-4", "property": "Pockels effect", "method": {"name": "r²SCAN perturbation theory for χ⁽²⁾, the Raman tensors and the Born charges, and r²SCAN+rVV10 finite displacements for the vibrations at Γ, in a clamped cell at 0 K and at low optical frequency", "program": "The DFT code, with our own scripts for combining those by Veithen, Gonze and Ghosez's formula", "known_error": "The error of these figures isn't known, since our tests against measurement counted no such run."}, "notes": ["The values leave out spin–orbit coupling.", "The remaining notes are on the crystal's structure and ground state.", "Without spin–orbit coupling, a narrow gap in r²SCAN+rVV10 of a compound of Sb, Te, Hg or Tl can be too wide as well as too narrow.", "With spin–orbit coupling a gap in r²SCAN+rVV10 is usually too narrow, so it needn't be nearer the real one than the gap without."], "caution": "Some of these results are doubtful; see the notes after them.", "values": {"largest_r_pm_per_V": null, "largest_n3r_pm_per_V": null, "largest_n3r_over_the_permittivity_along_the_field_pm_per_V": null}, "structure": {"cell": {"a": 5.821, "c": 11.62}, "sites": [["Hg", "2a", 0, 0, 0], ["Hg", "2c", 0, 0.5, 0.25], ["Sn", "2b", 0, 0, 0.5], ["Se", "8g", 0.2069, 0.2734, 0.637]], "relaxed_in": "r²SCAN+rVV10", "starting_structure": "a measured one from the Crystallography Open Database"}, "ground_state": {"method": "r²SCAN+rVV10", "program": "dft", "energy_above_hull_meV_per_atom": 12, "magnetic_order": "none"}, "notes_on_the_results": {"notes": ["This run failed a check, so its figures are only in these notes, as calculated, and aren't given as values. In r²SCAN+rVV10 the least direct gap is only 0.56 eV, under our limit of 0.7 eV, below which a response of third order depends strongly on the gap, and may not be converged.", "The electrons' response keeps r²SCAN's own gap, which is about 0.6 eV on its k-mesh, though a mesh can miss the band edges. The cell is clamped, as above its acoustic resonances, so the part that a piezoelectric strain adds is left out.", "r in pm/V, with its electrons' and its ions' parts in brackets, and x, y and z along a, b and c: r₆₃ = −10.7 (−6.38, −4.36), r₄₁ = −8.49 (−6.66, −1.83), r₅₁ = +2.55 (+1.96, +0.59), r₁₃ = +1.17 (+1.88, −0.71), and symmetry gives the rest.", "The largest coefficient for any polarisation of the light and direction of the field is 11.2 pm/V, for light polarised at θ = 63° from z and φ = −42° from x, and a field at θ = 40° from z and φ = −31° from x. The clamped permittivity along that field is 18.1.", "Of that coefficient, taken as positive, the electrons give +7.59 pm/V and the ions +3.59. The ions' largest parts come from the vibrations at 50 cm⁻¹ (+2.90 pm/V, with its kinetic energy 45% on Hg, 32% on Se and 23% on Sn), 129 cm⁻¹ (+0.83 pm/V, with 71% on Se and 26% on Hg) and 151 cm⁻¹ (−0.63 pm/V, with 93% on Se).", "The electrons' refractive index n at low frequency is 3.108 for light polarised across c and 3.043 along it. A field E changes the refractive index n by −n³rE/2.", "The product n³r reaches 332 pm/V, for about the same light and field as r.", "The ratio of n³r to the clamped permittivity along the field reaches 18.9 pm/V, for light polarised at θ = 57° from z and φ = −42° from x, and a field at θ = 58° from z and φ = −31° from x. There n is 3.088, the clamped permittivity is 17.0, and r is 10.9 pm/V, of which the electrons give +7.83 pm/V and the ions +3.06. The ions' largest parts come from the vibrations at 50 cm⁻¹ (+1.73 pm/V, with its kinetic energy 45% on Hg, 32% on Se and 23% on Sn) and 129 cm⁻¹ (+1.26 pm/V, with 71% on Se and 26% on Hg)."]}, "run_times": {"this_property": ["r²SCAN DFPT Raman tensors and χ⁽²⁾ with their ground state (7 atoms, 4×4×4 k-mesh, 9×9×9 k-mesh for the density and further k-points of its own for the field's response): 15 min on 16 vCPUs (AMD EPYC).", "r²SCAN+rVV10 finite-difference Γ-point phonons with their ground state (7 atoms, 200 k-points): 1.8 min on 16 vCPUs (AMD EPYC).", "r²SCAN DFPT permittivity and Born charges with their ground state (7 atoms, 200 k-points, further k-points of its own for the field's response): 90 s on 16 vCPUs (AMD EPYC).", "Together these used 4.8 vCPU-hours."]}}